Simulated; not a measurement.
{"formula": "Pt2B", "space_group": "P6_3/mmc", "property": "relaxed structure and ground state", "method": {"name": "PBE0", "program": "dft", "in_general": "The crystal is relaxed with density functional theory in a plane-wave PAW code, using PBE0, a hybrid functional with a quarter of exact exchange, with spin. DFT starts from a learned potential's guess (PET-MAD or PET-OMat) where that lies near the starting structure, and from the starting structure too where the guess goes far. A few collinear magnetic orders are tried wherever a moment survives, and the relaxation keeps the starting symmetry unless such an order lowers it. All this is at 0 K, for perfectly ordered crystals, without zero-point energy, spin–orbit coupling, a Hubbard U or long-range dispersion forces. Here r²SCAN relaxes each crystal first and searches its magnetic orders. PBE0 then relaxes it again on a coarser k-mesh, and its energy is corrected to the usual mesh by the change that r²SCAN shows between the two. In HSE06, where we tested it, that leaves an error of about 2 meV per atom in an insulator, and up to 20 in a metal. Where both functionals give a crystal no moments and a gap of over 0.15 eV, and r²SCAN shows that the coarser mesh displaces its structure, that is corrected in the same way."}, "notes": ["PBE0 began from r²SCAN's result, and ran on a coarser k-mesh. Its energy is corrected to the usual mesh by the change that r²SCAN shows between the two, which in a metal leaves it uncertain by 5 to 20 meV per atom."], "values": {"volume_Å3_per_atom": 12.67, "density_g_per_cm3": 17.52, "formation_energy_eV_per_atom": -0.253, "band_gap_eV": 0.0, "magnetic_order": "ferromagnetic", "net_spin_moment_μB_per_formula_unit": 0.21, "largest_atomic_spin_moment_μB": 0.06}, "structure": {"cell": {"a": 2.913, "c": 10.344}, "sites": [["Pt", "4f", "1/3", "2/3", 0.6164], ["B", "2c", "1/3", "2/3", 0.25]], "relaxed_in": "PBE0", "starting_structure": "a calculated one from the Materials Project", "before_relaxation": {"space_group": "P6_3/mmc", "cell": {"a": 2.928, "c": 10.357}, "sites": [["Pt", "4f", "1/3", "2/3", 0.6162], ["B", "2c", "1/3", "2/3", 0.25]]}}, "notes_on_the_results": {"notes": ["Relaxed Pt₂B: space group P6_3/mmc, 6 atoms in the primitive cell, 12.67 Å³ per atom, 17.52 g/cm³", "Neighbours: Pt has 3 B at 2.18 Å and 10 Pt (1 at 2.76, 6 at 2.91 and 3 at 2.94 Å). B has 6 Pt at 2.18 Å [BPt₆ trigonal prism].", "Formation energy: −0.253 eV per atom, from fcc Pt (space group Fm-3m, ferromagnetic in the lowest state that our search found in PBE0, unlike the real metal) and α-rhombohedral B (space group R-3m).", "Magnetism: ferromagnetic, with a net moment of 0.21 μB per formula unit (μ₀M = 0.064 T). The moments within atomic spheres, whose radii are about 0.4 of each atom's shortest bond and so grow with it, are Pt 0.06, B 0.04 μB. r²SCAN gives smaller moments or none. These came from a start with parallel high spins in PBE0, which ended 5 meV per atom below its run from r²SCAN's state, before any atom moved. Opposed spins of that size weren't tried, so they may lie lower.", "r²SCAN had relaxed the crystal to 12.79 Å³ per atom.", "Band gap (PBE0): none, so it is a metal."], "on_the_method": {"caveats": ["This is the hexagonal structure that was first published. A later study finds Pt₂B to be monoclinic."]}}, "run_times": {"this_calculation": ["r²SCAN single point, 11 runs (6 atoms): from 3 s (243 k-points) to 16 s (1,445 k-points, spin-polarised) on 4 vCPUs, summing to 89 s.", "r²SCAN relaxation, 2 runs (6 atoms): 13 s (676 k-points, 6 steps) and 16 s (1,445 k-points, 4 steps) on 4 vCPUs (Intel Xeon Platinum 8488C).", "PBE0 single point, 3 runs (6 atoms, 243 k-points): from 17 s to 91 s (spin-polarised) on 16 vCPUs (AMD EPYC), summing to 2.9 min.", "PBE0 relaxation, 3 runs (6 atoms, 243 k-points, 5 steps): from 1.7 min to 5.6 min (spin-polarised) on 16 vCPUs, summing to 11 min.", "Together these used 3.8 vCPU-hours."]}}